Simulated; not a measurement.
{"formula": "CaCoRuB2", "space_group": "I-4m2", "property": "plasma frequency and Fermi velocity", "method": {"name": "r²SCAN", "program": "The DFT code and BoltzTraP2 26.3.1", "known_error": "In our tests on 28 metals, its plasma frequencies missed the measured ones by 13% in the median and were mostly too high, most of all in the magnets Fe and FeSn, at 1.7 and 2.6 times the measured."}, "notes": ["BoltzTraP2 interpolated the bands from 264 irreducible k-points. The sums over the Fermi surface are at 300 K, without spin–orbit coupling. The plasma frequency is Drude's, unscreened. All electrons are taken to have one mean free path λ, which isn't calculated. Correlations that make electrons heavier are left out.", "The remaining notes are on the crystal's structure and ground state.", "r²SCAN puts the magnetic metals Cr, Fe and Co too low in energy beside many of their compounds, so one that has been made can seem unstable, most of all where that element is among its competing phases."], "structure": {"cell": {"a": 3.772, "c": 9.863}, "sites": [["Ca", "2a", 0, 0, 0], ["Co", "2c", 0, 0.5, 0.25], ["Ru", "2d", 0, 0.5, 0.75], ["B", "4e", 0, 0, 0.3242]], "relaxed_in": "r²SCAN", "starting_structure": "a calculated one from the Alexandria database"}, "values": {"plasma_frequency_eV": 4.05, "rms_fermi_velocity_1e5_m_per_s": 4.11, "resistivity_times_mean_free_path_1e-16_ohm_m2": 12.6, "lowest_plasma_frequency_eV": 2.73, "highest_plasma_frequency_eV": 4.57, "resistivity_times_mean_free_path_along_best_axis_1e-16_ohm_m2": 9.81, "resistivity_times_mean_free_path_along_worst_axis_1e-16_ohm_m2": 28.8}, "ground_state": {"method": "r²SCAN", "program": "dft", "energy_above_hull_meV_per_atom": 18, "magnetic_order": "none"}, "notes_on_the_results": {"notes": ["The plasma frequency is 4.57 eV in the ab plane and 2.73 along c, with a root mean square of 4.05. On their own k-mesh, these sums have 0.52 states per eV and atom at the Fermi level.", "The resistivity times λ is 9.81 × 10⁻¹⁶ Ω m² in the ab plane and 28.8 along c, with a harmonic mean of 12.6."]}, "run_times": {"this_property": ["r²SCAN single point with band energies, 3 runs (5 atoms, 800 k-points): from 14 s (bands at 100 k-points) to 23 s (bands at 320 k-points) on 4 vCPUs (AMD EPYC), summing to 59 s.", "BoltzTraP2, band interpolation and Boltzmann transport, 2 runs (5 atoms, 3 bands): 4 s (100 irreducible k-points) and 4 s (264 irreducible k-points) on 4 vCPUs (AMD EPYC).", "Together these used 4.5 vCPU-minutes."]}}